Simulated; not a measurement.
{"formula": "CaRhIn", "space_group": "P-62m", "property": "orbital make-up of the electronic states", "method": {"name": "r²SCAN, with Löwdin's projections of the states", "program": "our DFT code", "known_error": "In our tests on 61 crystals, our DFT code and VASP agreed within 0.05 eV on a centre and 1 point on a share nine times in ten, but another choice of orbitals often changes a share by 10 to 60% of itself, and typically moves a centre by 0.1 eV, or by 0.3 for an early metal's d and 0.7 for a metal's p."}, "notes": ["Our DFT code projects the states on free atoms' orbitals, made orthogonal by Löwdin's method, and our own script averages over energy, so counts and shares are approximate.", "A shell's centre is the mean energy of the middle 80% of its filled states, over all its element's atoms, and its marks are the means around their 10% and 90% points. Its count includes its share of the bonds, so a formally empty shell has one too.", "Energies are from the Fermi level, and states are counted down to −12 eV, or −17 for In 5s and In 5p. A shell may have gaps between its marks, so its centre is a mean and needn't be a level. Weight in a distant band can pull a mark far out, and the centre too.", "Densities of states are of both spins, and are converged to about 5%, except beside narrow peaks and in dips. Those at the Fermi level are averaged over about 0.1 eV, so beside a steep edge they take in its tail.", "The rest of the states lies in shells that aren't named, such as most elements' outer s, or in no orbital, as between the atoms. Most metals' empty p shells aren't projected on, so their neighbours' counts and shares take in part of that weight.", "The empty d shell of Ca is projected on for the shares, and not for the counts.", "The d shell of Ca is wide enough to take in part of the neighbours' states, so its weight at the Fermi level can be too high.", "These states are calculated without spin–orbit coupling, which would split In 5p."], "caution": "The crystal's structure or ground state is in some doubt; see the notes after the results.", "structure": {"cell": {"a": 7.232, "c": 4.287}, "sites": [["Ca", "3f", 0.4127, 0, 0], ["Rh", "1a", 0, 0, 0], ["Rh", "2d", "1/3", "2/3", 0.5], ["In", "3g", 0.7483, 0, 0.5]], "relaxed_in": "r²SCAN", "starting_structure": "a calculated one from the Open Quantum Materials Database"}, "values": {"filled_shells": {"Rh 4d": {"electrons_per_atom": 8.8, "centre_eV": -1.83, "lower_mark_eV": -2.9, "upper_mark_eV": -1.1}, "In 5s": {"electrons_per_atom": 1.3, "centre_eV": -5.76, "lower_mark_eV": -7.7, "upper_mark_eV": -1.9}, "In 5p": {"electrons_per_atom": 2.2, "centre_eV": -2.58, "lower_mark_eV": -5.2, "upper_mark_eV": -0.5}}, "states_at_the_fermi_level_per_eV_per_atom": 0.45, "mean_states_per_eV_per_atom_in_ranges_from_the_fermi_level": {"−1.5 to 0 eV": 0.75, "−0.3 to 0 eV": 0.45, "0 to 0.3 eV": 0.44, "0 to 1.5 eV": 0.53}, "shares_at_the_fermi_level_percent": {"In 5p": 34, "Rh 4d": 34, "Ca 3d": 15, "In 5s": 6, "the rest": 11}, "states_at_the_fermi_level_per_eV_per_atom_of_its_element": {"Ca 3d": 0.2, "Rh 4d": 0.45, "In 5s": 0.076, "In 5p": 0.46}}, "ground_state": {"method": "r²SCAN", "program": "our DFT code", "energy_above_hull_meV_per_atom": 27, "magnetic_order": "none"}, "notes_on_the_results": {"notes": ["Within 1.5 eV of the Fermi level the density of states, per eV and atom and averaged over about 0.1 eV, is highest (3.58) at the lower end of that range. Within 1.5 eV of the Fermi level it is lowest (0.39) at −0.30 eV.", "The remaining notes are on the crystal's structure and ground state.", "The crystal lies 27 meV per atom above another structure of this formula, one from the Materials Project in space group Pnma."]}, "run_times": {"this_property": ["Our DFT code, r²SCAN single point with density of states, 2 runs (9 atoms, 288 k-points, 1,815-point k-mesh for the density of states): 13 to 34 s each on 16 vCPUs.", "Of these, the runs added for the analysis of the shells (methods run: r²SCAN) used 9.1 vCPU-minutes.", "Of these, the runs added for the analysis of the Fermi level (methods run: r²SCAN) used 3.5 vCPU-minutes.", "A calculation may also rest on runs that weren't added for it."]}}